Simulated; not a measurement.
{"series": "Guests at the coincidence interface of Ru(0001) with N-terminated wurtzite AlN(000-1)", "what_changes": "the guest", "about": "These values are gathered from the members' own records, and the series may have further members that aren't given here. A pair of members is compared in the methods that have both. The methods disagree on it if two put it in opposite orders, each by more than any stated margin, and it's otherwise too close to tell if one is within that margin. Signs are counted likewise. A percentage is null where the mean size is within the margin. Agreement between methods doesn't show that they're right.", "quantities": [{"quantity": "segregation energy, in eV: the guest's lowest form at the interface less its lowest in the bulk, so negative where it's bound", "methods_and_checks": [{"for": ["H", "B", "C", "N", "Mg", "Al", "Si", "P", "S", "Cl", "Ti", "Cu", "Zn", "Mo", "Ta", "W"], "about": "r²SCAN relaxations, from a learned potential's search, with the other methods as single points on those structures, scaled to their own lattices. They're at 0 K, with one guest in a small periodic cell. In our tests on 6 cases at interfaces, twice the area moved the lowest segregation energy by 0.04 eV on average (8% of the mean size, and at most 0.11 eV), and the change in the work of separation by 0.07 eV on average (8% of the mean size, and at most 0.18 eV). Harder searches on other potentials found a form over 0.05 eV lower, in the bulk or at the interface, in none of 20 random cases, and on the faces in 4 of 20. None of those tests had a compound wire or SiO2. Too few measurements could be compared to pass or fail our segregation energies at interfaces. Against the only one, a loosely measured enthalpy at Al's interface with Al₂O₃, r²SCAN bound the guest too weakly, by 57% of the measured size."}, {"for": ["Mn", "Co"], "about": "r²SCAN relaxations, from a learned potential's search, with the other methods as single points on those structures, scaled to their own lattices. They're at 0 K, with one guest in a small periodic cell. In our tests on 6 cases at interfaces, twice the area moved the lowest segregation energy by 0.04 eV on average (8% of the mean size, and at most 0.11 eV), and the change in the work of separation by 0.07 eV on average (8% of the mean size, and at most 0.18 eV). Harder searches on other potentials found a form over 0.05 eV lower, in the bulk or at the interface, in none of 20 random cases, and on the faces in 4 of 20. None of those tests had a compound wire or SiO2. Too few measurements could be compared to pass or fail our segregation energies at interfaces. Against the only one, a loosely measured enthalpy at Al's interface with Al₂O₃, r²SCAN bound the guest too weakly, by 57% of the measured size."}], "members": [{"member": "H", "r²SCAN": -0.07, "PBEsol": 0.03, "RPBE": -0.02}, {"member": "B", "r²SCAN": -0.84, "PBEsol": -0.72, "RPBE": -0.68}, {"member": "C", "r²SCAN": -0.72, "PBEsol": -0.59, "RPBE": -0.58}, {"member": "N", "note": "In PBEsol, at the interface, there's no value. Another form or spin state lies over 0.05 eV below r²SCAN's lowest there, in that method.", "r²SCAN": -0.63}, {"member": "Mg", "r²SCAN": -1.82, "RPBE": -1.65}, {"member": "Al"}, {"member": "Si", "r²SCAN": -0.83, "PBEsol": -0.76, "RPBE": -0.83}, {"member": "P", "r²SCAN": -1.78, "PBEsol": -1.59, "RPBE": -1.7}, {"member": "S", "r²SCAN": -2.38, "RPBE": -2.21}, {"member": "Cl", "r²SCAN": -2.21, "PBEsol": -2.1, "RPBE": -2.0}, {"member": "Ti", "r²SCAN": -1.77, "PBEsol": -1.81, "RPBE": -1.6}, {"member": "Mn", "r²SCAN": -0.75}, {"member": "Co", "r²SCAN": -0.41, "PBEsol": -0.22, "RPBE": -0.29}, {"member": "Cu"}, {"member": "Zn"}, {"member": "Mo", "r²SCAN": -0.68, "PBEsol": -0.75, "RPBE": -0.54}, {"member": "Ta", "r²SCAN": -1.47, "PBEsol": -1.55, "RPBE": -1.29}, {"member": "W", "r²SCAN": -0.46, "PBEsol": -0.57}]}, {"quantity": "change in the ideal work of separation, in eV for each guest, when the interface is parted into two free faces, with the guest on the face of the wire", "methods_and_checks": [{"for": ["H", "B", "C", "N", "Mg", "Si", "P", "S", "Cl", "Ti", "Cu", "Zn", "Mo", "Ta", "W"], "about": "r²SCAN relaxations, from a learned potential's search, with the other methods as single points on those structures, scaled to their own lattices. They're at 0 K, with one guest in a small periodic cell. In our tests on 6 cases at interfaces, twice the area moved the lowest segregation energy by 0.04 eV on average (8% of the mean size, and at most 0.11 eV), and the change in the work of separation by 0.07 eV on average (8% of the mean size, and at most 0.18 eV). Harder searches on other potentials found a form over 0.05 eV lower, in the bulk or at the interface, in none of 20 random cases, and on the faces in 4 of 20. None of those tests had a compound wire or SiO2. This sort missed its lab check, of the sign of a guest's effect on adhesion. With the guest in the lowest form that counted on either face, r²SCAN (in some cases r²SCAN+rVV10) had the right sign in 12 of 13 cases where it lowers a measured adhesion, and in 6 of 11 where it raises one (3 of 11 before we found values on oxides' faces unsound, and stopped counting them). With the guest kept on the wire's face those were 9 of 13 and 9 of 11. Most of the measurements are loose, and a bare face can be far more reactive than a real one."}, {"for": ["Mn", "Co"], "about": "r²SCAN relaxations, from a learned potential's search, with the other methods as single points on those structures, scaled to their own lattices. They're at 0 K, with one guest in a small periodic cell. In our tests on 6 cases at interfaces, twice the area moved the lowest segregation energy by 0.04 eV on average (8% of the mean size, and at most 0.11 eV), and the change in the work of separation by 0.07 eV on average (8% of the mean size, and at most 0.18 eV). Harder searches on other potentials found a form over 0.05 eV lower, in the bulk or at the interface, in none of 20 random cases, and on the faces in 4 of 20. None of those tests had a compound wire or SiO2. This sort missed its lab check, of the sign of a guest's effect on adhesion. With the guest in the lowest form that counted on either face, r²SCAN (in some cases r²SCAN+rVV10) had the right sign in 12 of 13 cases where it lowers a measured adhesion, and in 6 of 11 where it raises one (3 of 11 before we found values on oxides' faces unsound, and stopped counting them). With the guest kept on the wire's face those were 9 of 13 and 9 of 11. Most of the measurements are loose, and a bare face can be far more reactive than a real one."}], "members": [{"member": "H", "note": "In r²SCAN, PBEsol and RPBE, on the faces, the cell without the guest is magnetic, and the guest can change its moments. ", "r²SCAN": -0.89, "PBEsol": -0.93, "RPBE": -0.86}, {"member": "B", "note": "In r²SCAN, PBEsol and RPBE, on the faces, the cell without the guest is magnetic, and the guest can change its moments. ", "r²SCAN": -0.35, "PBEsol": -0.42, "RPBE": -0.27}, {"member": "C", "note": "In r²SCAN, PBEsol and RPBE, on the faces, the cell without the guest is magnetic, and the guest can change its moments. ", "r²SCAN": -1.01, "PBEsol": -1.0, "RPBE": -0.97}, {"member": "N", "note": "In PBEsol, at the interface, there's no value. Another form or spin state lies over 0.05 eV below r²SCAN's lowest there, in that method. In r²SCAN, PBEsol and RPBE, on the faces, the cell without the guest is magnetic, and the guest can change its moments. ", "r²SCAN": -2.48, "RPBE": -2.41}, {"member": "Mg", "note": "In r²SCAN, PBEsol and RPBE, on the faces, the cell without the guest is magnetic, and the guest can change its moments. ", "r²SCAN": 0.06, "PBEsol": -0.06, "RPBE": 0.05}, {"member": "Si", "note": "In r²SCAN, PBEsol and RPBE, on the faces, the cell without the guest is magnetic, and the guest can change its moments. ", "PBEsol": -0.44, "RPBE": -0.24}, {"member": "P", "note": "In r²SCAN, PBEsol and RPBE, on the faces, the cell without the guest is magnetic, and the guest can change its moments. ", "PBEsol": -0.77, "RPBE": -0.76}, {"member": "S", "note": "In r²SCAN, PBEsol and RPBE, on the faces, the cell without the guest is magnetic, and the guest can change its moments. ", "r²SCAN": -2.41, "PBEsol": -2.33, "RPBE": -2.33}, {"member": "Cl", "note": "In r²SCAN, PBEsol and RPBE, on the faces, the cell without the guest is magnetic, and the guest can change its moments. ", "r²SCAN": -4.14, "PBEsol": -4.02, "RPBE": -4.04}, {"member": "Ti", "note": "In r²SCAN, PBEsol and RPBE, on the faces, the cell without the guest is magnetic, and the guest can change its moments. ", "r²SCAN": 1.34, "PBEsol": 1.41, "RPBE": 1.21}, {"member": "Mn", "r²SCAN": 0.05}, {"member": "Co", "r²SCAN": -0.04, "PBEsol": 0.04, "RPBE": 0.03}, {"member": "Cu", "note": "In r²SCAN, PBEsol and RPBE, on the faces, the cell without the guest is magnetic, and the guest can change its moments. ", "r²SCAN": -0.3, "PBEsol": -0.3, "RPBE": -0.3}, {"member": "Zn", "note": "In r²SCAN, PBEsol and RPBE, on the faces, the cell without the guest is magnetic, and the guest can change its moments. ", "r²SCAN": -0.55, "PBEsol": -0.57, "RPBE": -0.53}, {"member": "Mo", "note": "In r²SCAN, PBEsol and RPBE, on the faces, the cell without the guest is magnetic, and the guest can change its moments. ", "r²SCAN": 0.35, "PBEsol": 0.44, "RPBE": 0.24}, {"member": "Ta", "note": "In r²SCAN, PBEsol and RPBE, on the faces, the cell without the guest is magnetic, and the guest can change its moments. ", "r²SCAN": 1.08, "PBEsol": 1.2, "RPBE": 0.95}, {"member": "W", "note": "In r²SCAN, PBEsol and RPBE, on the faces, the cell without the guest is magnetic, and the guest can change its moments. ", "PBEsol": 0.25, "RPBE": 0.03}]}, {"quantity": "change in the ideal work of separation, in eV for each guest, when the interface is parted into two free faces, with the guest on the face of the other material", "methods_and_checks": [{"for": ["H", "B", "C", "N", "Mg", "Si", "P", "S", "Cl", "Ti", "Cu", "Zn", "Mo", "Ta", "W"], "about": "r²SCAN relaxations, from a learned potential's search, with the other methods as single points on those structures, scaled to their own lattices. They're at 0 K, with one guest in a small periodic cell. In our tests on 6 cases at interfaces, twice the area moved the lowest segregation energy by 0.04 eV on average (8% of the mean size, and at most 0.11 eV), and the change in the work of separation by 0.07 eV on average (8% of the mean size, and at most 0.18 eV). Harder searches on other potentials found a form over 0.05 eV lower, in the bulk or at the interface, in none of 20 random cases, and on the faces in 4 of 20. None of those tests had a compound wire or SiO2. This sort missed its lab check, of the sign of a guest's effect on adhesion. With the guest in the lowest form that counted on either face, r²SCAN (in some cases r²SCAN+rVV10) had the right sign in 12 of 13 cases where it lowers a measured adhesion, and in 6 of 11 where it raises one (3 of 11 before we found values on oxides' faces unsound, and stopped counting them). With the guest kept on the wire's face those were 9 of 13 and 9 of 11. Most of the measurements are loose, and a bare face can be far more reactive than a real one."}, {"for": ["Mn", "Co"], "about": "r²SCAN relaxations, from a learned potential's search, with the other methods as single points on those structures, scaled to their own lattices. They're at 0 K, with one guest in a small periodic cell. In our tests on 6 cases at interfaces, twice the area moved the lowest segregation energy by 0.04 eV on average (8% of the mean size, and at most 0.11 eV), and the change in the work of separation by 0.07 eV on average (8% of the mean size, and at most 0.18 eV). Harder searches on other potentials found a form over 0.05 eV lower, in the bulk or at the interface, in none of 20 random cases, and on the faces in 4 of 20. None of those tests had a compound wire or SiO2. This sort missed its lab check, of the sign of a guest's effect on adhesion. With the guest in the lowest form that counted on either face, r²SCAN (in some cases r²SCAN+rVV10) had the right sign in 12 of 13 cases where it lowers a measured adhesion, and in 6 of 11 where it raises one (3 of 11 before we found values on oxides' faces unsound, and stopped counting them). With the guest kept on the wire's face those were 9 of 13 and 9 of 11. Most of the measurements are loose, and a bare face can be far more reactive than a real one."}], "members": [{"member": "H", "note": "In r²SCAN, PBEsol and RPBE, on the faces, the cell without the guest is magnetic, and the guest can change its moments. ", "r²SCAN": -2.69, "PBEsol": -2.82, "RPBE": -2.72}, {"member": "B", "note": "In r²SCAN, PBEsol and RPBE, on the faces, the cell without the guest is magnetic, and the guest can change its moments. "}, {"member": "C", "note": "In r²SCAN, PBEsol and RPBE, on the faces, the cell without the guest is magnetic, and the guest can change its moments. "}, {"member": "N", "note": "In PBEsol, at the interface, there's no value. Another form or spin state lies over 0.05 eV below r²SCAN's lowest there, in that method. In r²SCAN, PBEsol and RPBE, on the faces, the cell without the guest is magnetic, and the guest can change its moments. ", "r²SCAN": -1.21, "RPBE": -2.17}, {"member": "Mg", "note": "In r²SCAN, PBEsol and RPBE, on the faces, the cell without the guest is magnetic, and the guest can change its moments. ", "r²SCAN": -2.6, "PBEsol": -3.12, "RPBE": -2.49}, {"member": "Si", "note": "In r²SCAN, PBEsol and RPBE, on the faces, the cell without the guest is magnetic, and the guest can change its moments. ", "r²SCAN": -1.92, "RPBE": -2.22}, {"member": "P", "note": "In r²SCAN, PBEsol and RPBE, on the faces, the cell without the guest is magnetic, and the guest can change its moments. ", "r²SCAN": -1.39, "PBEsol": -2.38, "RPBE": -1.68}, {"member": "S", "note": "In r²SCAN, PBEsol and RPBE, on the faces, the cell without the guest is magnetic, and the guest can change its moments. ", "r²SCAN": -0.56, "PBEsol": -2.03, "RPBE": -1.23}, {"member": "Cl", "note": "In r²SCAN, PBEsol and RPBE, on the faces, the cell without the guest is magnetic, and the guest can change its moments. ", "r²SCAN": -2.85, "PBEsol": -2.94, "RPBE": -3.05}, {"member": "Ti", "note": "In r²SCAN, PBEsol and RPBE, on the faces, the cell without the guest is magnetic, and the guest can change its moments. ", "r²SCAN": -2.38, "PBEsol": -3.48, "RPBE": -2.87}, {"member": "Mn", "r²SCAN": -1.71, "PBEsol": -1.81, "RPBE": -1.58}, {"member": "Co", "r²SCAN": -1.06, "PBEsol": -0.87, "RPBE": -0.75}, {"member": "Cu", "note": "In r²SCAN, PBEsol and RPBE, on the faces, the cell without the guest is magnetic, and the guest can change its moments. ", "r²SCAN": -0.42, "PBEsol": -0.76, "RPBE": -0.54}, {"member": "Zn", "note": "In r²SCAN, PBEsol and RPBE, on the faces, the cell without the guest is magnetic, and the guest can change its moments. ", "r²SCAN": -1.6, "PBEsol": -2.1, "RPBE": -1.71}, {"member": "Mo", "note": "In r²SCAN, PBEsol and RPBE, on the faces, the cell without the guest is magnetic, and the guest can change its moments. ", "r²SCAN": -0.7, "PBEsol": -1.62, "RPBE": -1.36}, {"member": "Ta", "note": "In r²SCAN, PBEsol and RPBE, on the faces, the cell without the guest is magnetic, and the guest can change its moments. ", "r²SCAN": -1.31, "PBEsol": -2.38, "RPBE": -1.91}, {"member": "W", "note": "In r²SCAN, PBEsol and RPBE, on the faces, the cell without the guest is magnetic, and the guest can change its moments. ", "r²SCAN": -0.87, "PBEsol": -1.69, "RPBE": -1.46}]}]}